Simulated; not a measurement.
{"formula": "Ba8Pd2Ag", "space_group": "C2/m", "property": "magnetic ground state among collinear orders", "method": {"name": "r²SCAN", "program": "dft", "known_error": "On metals with no moment on V to Ni or in an f shell in our tests, it told rightly whether a magnet has a net moment or is an antiferromagnet in 4 of 7, gave moments to 7 of 18 that have no magnetic order, and made weak magnets' moments several times too large. Its competing phases and elements may have used any of our builds. Put on one zero, their energies agreed within 0.13 meV per atom in nine of ten, but about one magnetic run in fifty ended in another state."}, "notes": ["The polarisation is averaged over about 0.1 eV."], "caution": "Some of these results are doubtful; see the notes after them.", "structure": {"cell": {"a": 14.626, "b": 11.367, "c": 6.784, "beta": 91.87}, "sites": [["Ba", "4i", 0.1779, 0, 0.7293], ["Ba", "4i", 0.3939, 0, 0.255], ["Ba", "8j", 0.1124, 0.2267, 0.2376], ["Pd", "4i", 0.3902, 0, 0.7556], ["Ag", "2a", 0, 0, 0]], "relaxed_in": "r²SCAN", "starting_structure": "a calculated one from the Alexandria database"}, "values": {"magnetic_order": "ferromagnetic", "kind_of_order_is_decided_in_this_method": false, "net_moment_μB_per_formula_unit": 0.71, "magnetisation_T": 0.015, "spin_polarisation_at_fermi_level_percent": 3, "list_of_orders": [{"order": "parallel spins", "energy_meV_per_magnetic_atom": 0}, {"order": "no moments", "energy_meV_per_magnetic_atom": 13.0}]}, "ground_state": {"method": "r²SCAN", "program": "dft", "energy_above_hull_meV_per_atom": 59}, "notes_on_the_results": {"notes": ["By their coarse meshes of k-points, the list's energies can be several meV off.", "The magnetic order is undecided, since no order with opposed spins was tried. The values are for parallel spins. The moment lies between the atoms. DFT often gives a metal weak moments that the real one lacks, so this one's may not be real.", "This is the lowest state found from two collinear starts. The list's distances and energies, per magnetic atom, are from rougher runs with fewer k-points, on the structure relaxed from parallel spins. With the two compared states relaxed and with the full k-points, the best other state lies 11.1 meV per magnetic atom higher. Most of the moment lies outside the spheres of the atoms that count as magnetic, so these energies aren't couplings between those atoms' spins. The atoms that count as magnetic here are 1/4 of the Ba."]}}